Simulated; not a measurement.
{"formula": "FrWF6", "space_group": "C2/c", "property": "magnetic ground state among collinear orders", "method": {"name": "r²SCAN+U (U = 3 eV on W)", "program": "dft", "known_error": "On oxides and halides with a U in our tests, it told rightly whether a magnet has a net moment or is an antiferromagnet in 158 of 184, missed measured ordered moments by 0.3 μB on average, and gave an order to 10 of 11 that really have none."}, "notes": ["The moments are spins alone, and a site's is that within a sphere whose radius is about 0.4 of its atom's shortest bond. That holds only a third to three quarters of a 4d or 5d ion's spin.", "The values with spin–orbit coupling rest on a further run, with no atom moved and the spins started along c. All the others leave it out.", "Nearly all the compounds of Fr from which the hull is built are copies of like elements' compounds, so a missing competing phase is likelier than usual.", "This is the lowest state found from ten collinear starts.", "The gap in r²SCAN+U may be too narrow, but a U on Mo or W can also open a gap in a crystal that is really a metal.", "The magnetic orders were compared without spin–orbit coupling, which is strong on W, and can change which is lowest.", "A U can give moments to a compound with one d electron that really has none, as it does the metal SrVO₃, and VO₂, whose ions really pair."], "caution": "Some of these results are doubtful; see the notes after them.", "structure": {"cell": {"a": 11.404, "b": 5.107, "c": 11.136, "beta": 99.04}, "sites": [["Fr", "4e", 0, 0.1225, 0.25], ["W", "4c", 0.25, 0.25, 0], ["F", "8f", 0.1127, 0.3925, 0.9002], ["F", "8f", 0.1487, 0.0281, 0.5324], ["F", "8f", 0.215, 0.408, 0.144]], "relaxed_in": "r²SCAN+U (U = 3 eV on W)", "starting_structure": "a guess, made by putting other elements into another crystal's structure, with its cell estimated from like compounds, by learned potentials and a fit to DFT's volumes"}, "values": {"magnetic_order": "ferromagnetic", "kind_of_order_is_decided_in_this_method": false, "net_moment_μB_per_formula_unit": 1.0, "magnetisation_T": 0.073, "site_moments_μB": {"W": 0.44}, "with_spin_orbit": {"sizes_of_spin_moments_μB": {"W": 0.43}, "net_spin_moment_μB_per_formula_unit": 0.96}, "without_it_on_the_same_k_points": {"sizes_of_spin_moments_μB": {"W": 0.44}, "net_spin_moment_μB_per_formula_unit": 1.0}}, "ground_state": {"method": "r²SCAN+U", "program": "dft", "energy_above_hull_meV_per_atom": 0}, "notes_on_the_results": {"notes": ["The lowest orders that were compared lie within 1 meV per magnetic atom of each other, so in this method the crystal would order only below about 10 K, if at all, unless other pairs of spins couple more strongly.", "The magnetic order is undecided, since the lowest states are too close to rank with confidence. One of them has opposed spins and no net moment, and the values are for another.", "The electrons with a U may settle in several states, and this is the lowest that a search found in this cell."]}}